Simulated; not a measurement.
{"formula": "ErPt3", "space_group": "Pm-3m", "property": "relaxed structure and ground state", "method": {"name": "PBE+D3", "program": "our DFT code", "in_general": "The crystal is relaxed with density functional theory in our DFT code, a plane-wave PAW code, using PBE+D3, with spin. That is PBE, a GGA functional, with the D3(BJ) correction for dispersion forces. DFT starts from a learned potential's guess (PET-MAD or PET-OMat) where that lies near the starting structure, and from the starting structure too where the guess goes far. A few collinear magnetic orders are tried wherever a moment survives, and the relaxation keeps the starting symmetry unless such an order lowers it. All this is at 0 K, for perfectly ordered crystals, without zero-point energy, spin–orbit coupling or a Hubbard U.", "caveats": ["Holding 4f in the core can leave false steps in formation energy against La and Lu, which keep it in the valence. We haven't measured them in PBE+D3. A frozen 4f shell overstates the lanthanides' contraction. In our r²SCAN tests against measured cells, insulators' volumes were typically 2% too large with Pr or Nd and 1 to 2% too small with Dy to Tm, against 0.5% too large with Y, La or Lu.", "Our PAW files hold the 4f electrons of Er in the core, as those of a trivalent ion, so its 4f moments and levels are left out unless a method treats that shell by name."]}, "notes": ["Er is calculated as trivalent, with its 4f electrons held in the core, so their moment and levels are left out. Its PAW file is pslibrary's, regenerated by Quantum ESPRESSO 7.5's atomic code with an added f projector that was set by agreement with VASP.", "Holding 4f in the core can leave false steps in formation energy against La and Lu, which keep it in the valence. We haven't measured them in PBE+D3. A frozen 4f shell overstates the lanthanides' contraction. In our r²SCAN tests against measured cells, insulators' volumes were typically 2% too large with Pr or Nd and 1 to 2% too small with Dy to Tm, against 0.5% too large with Y, La or Lu."], "structure": {"cell": {"a": 4.051}, "sites": [["Er", "1a", 0, 0, 0], ["Pt", "3c", 0, 0.5, 0.5]], "relaxed_in": "PBE+D3", "starting_structure": "a measured one from the Crystallography Open Database", "before_relaxation": {"space_group": "Pm-3m", "cell": {"a": 4.052}, "sites": [["Er", "1a", 0, 0, 0], ["Pt", "3c", 0, 0.5, 0.5]]}}, "values": {"volume_Å3_per_atom": 16.62, "density_g_per_cm3": 18.8, "formation_energy_eV_per_atom": -1.062, "band_gap_eV": 0.0, "magnetic_order_without_4f_moments": "none"}, "measured": ["Measured at an unlisted temperature: a = 4.052 Å (Erdmann and Keller, Journal of Solid State Chemistry 7, 40, 1973; COD 1524324). The relaxed volume is 0.1% smaller."], "notes_on_the_results": {"notes": ["Relaxed ErPt₃: space group Pm-3m, 4 atoms in the primitive cell, 16.62 Å³ per atom, 18.80 g/cm³", "Neighbours: Er has 12 Pt at 2.86 Å [cuboctahedron]. Pt has 4 Er at 2.86 Å and 8 Pt at 2.86 Å [cuboctahedron].", "Formation energy: −1.062 eV per atom, from hcp Er (space group P6_3/mmc) and fcc Pt (space group Fm-3m).", "Magnetism: no moments. No lower state came from starting with parallel spins. Er's 4f moment is left out, since its 4f electrons are held in the core.", "Band gap (PBE+D3): none, so it is a metal. The density of states at the Fermi level, averaged over about 0.1 eV, is 0.76 per eV per atom."]}, "run_times": {"this_calculation": ["The learned potential PET-OMat, first guess at the structure, which DFT may not use (4 atoms): 12 s on 4 vCPUs (Intel Xeon).", "Our DFT code, PBE+D3 single point, 4 runs (4 atoms): from 1 s (500 k-points, light settings) to 4 s (500 k-points, spin-polarised, light settings) on 4 vCPUs (AMD EPYC), summing to 9 s.", "Our DFT code, PBE+D3 relaxation, 2 runs (4 atoms): 4 s (9×9×9 k-mesh, 5 steps) and 11 s (3,456 k-points, 4 steps) on 4 vCPUs (AMD EPYC).", "Our DFT code, PBE+D3 single point with band energies (4 atoms, 686 k-points, bands at 140 k-points): 3 s on 4 vCPUs (AMD EPYC).", "s-dftd3, D3 dispersion energies at several volumes (4 atoms): 1 s on 4 vCPUs (Intel Xeon).", "Together these used 2.7 vCPU-minutes."]}}